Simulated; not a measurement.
{"formula": "FeNi14Ir", "space_group": "Amm2", "property": "relaxed structure and formation energy", "method": {"name": "r²SCAN", "program": "dft", "known_error": "On magnetic metals in our tests, it missed measured formation enthalpies by 0.08 eV per atom and volumes by 2% on average. Its competing phases and elements may have used any of our builds. Put on one zero, their energies agreed within 0.13 meV per atom in nine of ten, but about one magnetic run in fifty ended in another state."}, "notes": ["A learned potential took the relaxation's first steps, and DFT finished it. No distortion of lower symmetry was looked for, except any that an order of spins or orbitals brings, so the crystal may be unstable against one.", "The values with spin–orbit coupling rest on a further run, with no atom moved and the spins started along c. All the others leave it out.", "The hull is built from a list of measured and predicted phases of these elements, in the same method. Most of those were relaxed by a learned potential and then loosely by DFT, which in a few left the potential's cell as it was.", "In our tests the cohesive energies of 22 transition metals missed by 0.4 eV per atom on average, and a compound carries its elements' errors in proportion.", "The states at the Fermi level are averaged over about 0.1 eV.", "A label such as Ni1 counts that element's sites, in the structure's order.", "The formation energy is relative to ferromagnetic bcc Fe, ferromagnetic fcc Ni and fcc Ir.", "Our list of phases has no other structure of this formula, so none was compared.", "r²SCAN puts the magnetic metals Cr, Fe and Co too low in energy beside many of their compounds, so one that has been made can seem unstable, most of all where that element is among its competing phases. In our tests, the formation energies of CoSb, Co₂P, Zr₂Co, HfCo₂, FeGe, FeSi and Cr₃Si lay about 0.1 to 0.2 eV per atom above measured ones, but those of Pt's alloys with Cr or Fe (CrPt₃, FePt, FePt₃ and Fe₃Pt) lay about as far below.", "r²SCAN can give a metal moments that are too large, or that the real one lacks, and can choose the wrong order."], "structure": {"cell": {"a": 8.131, "b": 4.985, "c": 8.637}, "sites": [["Fe", "2a", 0, 0, 0], ["Ni", "2b", 0.5, 0, 0.168], ["Ni", "2b", 0.5, 0, 0.6674], ["Ni", "4c", 0.2516, 0, 0.8356], ["Ni", "4c", 0.2535, 0, 0.3336], ["Ni", "4d", 0, 0.2491, 0.2493], ["Ni", "4e", 0.5, 0.2507, 0.9167], ["Ni", "8f", 0.2541, 0.247, 0.085], ["Ir", "2a", 0, 0, 0.4992]], "relaxed_in": "r²SCAN", "before_relaxation": {"source": "a calculated one from the Alexandria database", "space_group": "Amm2", "cell": {"a": 8.205, "b": 5.037, "c": 8.722}, "sites": [["Fe", "2a", 0, 0, 0], ["Ni", "2b", 0.5, 0, 0.1661], ["Ni", "2b", 0.5, 0, 0.6665], ["Ni", "4c", 0.2506, 0, 0.834], ["Ni", "4c", 0.2532, 0, 0.3326], ["Ni", "4d", 0, 0.2493, 0.2494], ["Ni", "4e", 0.5, 0.2497, 0.9161], ["Ni", "8f", 0.2529, 0.2481, 0.0838], ["Ir", "2a", 0, 0, 0.4994]]}}, "values": {"formation_energy_eV_per_atom": -0.004, "energy_above_hull_meV_per_atom": 33, "cohesive_energy_eV_per_atom": 4.81, "band_gap_eV": 0.0, "states_at_fermi_level_per_eV_per_atom": 1.02, "unenhanced_sommerfeld_coefficient_mJ_per_K2_per_mol_of_atoms": 2.4, "density_g_per_cm3": 10.15, "volume_Å3_per_atom": 10.94, "magnetic_order": "ferromagnetic", "kind_of_order_is_decided_in_this_method": true, "net_moment_μB_per_formula_unit": 13.91, "formation_energy_with_spin_orbit_eV_per_atom": -0.005, "band_gap_with_spin_orbit_eV": 0.0, "states_at_fermi_level_with_spin_orbit_per_eV_per_atom": 1.03, "dimensions_of_bonding": 3, "is_polar": true, "nearest_neighbours_Å": {"Ni–Ni": 2.45, "Fe–Ni": 2.49, "Ni–Ir": 2.49}, "neighbours": {"Fe": "10 Ni (4 at 2.49, 2 at 2.50 and 4 at 2.51 Å) and 2 Ir at 2.49 Å [anticuboctahedron]", "Ni1, Ni2 and Ni6": "12 Ni at 2.45 to 2.50 Å [anticuboctahedron]", "Ni3": "11 Ni at 2.48 to 2.51 Å and 1 Fe at 2.49 Å [cuboctahedron]", "Ni4": "11 Ni at 2.46 to 2.51 Å and 1 Ir at 2.51 Å [cuboctahedron]", "Ni5": "8 Ni (1 at 2.48, 1 at 2.50 and 6 at 2.51 Å), 2 Fe at 2.49 and 2.50 Å and 2 Ir at 2.49 and 2.50 Å [anticuboctahedron]", "Ni7": "10 Ni at 2.45 to 2.52 Å, 1 Fe at 2.51 Å and 1 Ir at 2.53 Å [cuboctahedron]", "Ir": "10 Ni at 2.49 to 2.53 Å and 2 Fe at 2.49 Å [anticuboctahedron]"}, "lowest_mixture_of_other_formulas": [{"formula": "FeNi8", "space_group": "I4/mmm", "share_of_atoms": 0.562, "formation_energy_eV_per_atom": -0.06, "structure_is_from": "Alexandria"}, {"formula": "Ni", "share_of_atoms": 0.312}, {"formula": "NiIr", "space_group": "I4_1/amd", "share_of_atoms": 0.125, "formation_energy_eV_per_atom": -0.021, "structure_is_from": "Alexandria"}], "energy_above_that_mixture_meV_per_atom": 33}, "run_times": {"relaxation_and_ground_state": ["The learned potential PET-OMat, first guess at the structure, which DFT may not use (16 atoms): 16 s on 4 vCPUs (AMD EPYC).", "r²SCAN single point, 2 runs (16 atoms): 69 s (180 k-points, light settings) and 87 s (48 k-points, spin-polarised) on 4 vCPUs (Intel Xeon).", "r²SCAN single point, 10 runs (spin-polarised): from 19 s (16 atoms, 180 k-points, light settings) to 11 min (64 atoms, 120 k-points) on 16 vCPUs, summing to 34 min.", "r²SCAN relaxation, 3 runs (spin-polarised, 5 steps): from 87 s (16 atoms, 256 k-points) to 5.5 min (64 atoms, 64 k-points) on 16 vCPUs, summing to 8.9 min.", "r²SCAN single point, 2 runs (32 atoms, spin-polarised, light settings): 2.8 min (90 k-points) and 4.0 min (96 k-points) on 16 vCPUs (Intel Xeon).", "r²SCAN single point with band energies (16 atoms, 1,296 k-points, bands at 223 k-points, spin-polarised): 3.8 min on 16 vCPUs (Intel Xeon).", "r²SCAN single point with density of states (16 atoms, 108 k-points, 864-point k-mesh for the density of states, spin-polarised): 46 s on 16 vCPUs (AMD EPYC).", "r²SCAN+SOC single point with density of states (16 atoms, 108 k-points, 864-point k-mesh for the density of states): 3.0 min on 16 vCPUs (Intel Xeon).", "Together these used 15 vCPU-hours."]}}